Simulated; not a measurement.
{"formula": "Cs2Nb3O5F7", "space_group": "C2/c", "property": "electric field gradients and quadrupole couplings", "method": {"name": "r²SCAN", "program": "dft", "known_error": "In our tests on 74 crystals, 83 quadrupole couplings of various elements lay typically 10% from the measured ones, and within 25% four times in five, though small ones can be far off."}, "notes": ["The gradients are for atoms at rest. Vzz is the tensor's principal value of largest size. A coupling is the size of eQVzz/h, for the isotope's tabulated quadrupole moment Q (Stone, IAEA, INDC(NDS)-0833, 2021). A site's number counts its element's sites in the structure's order.", "The remaining notes are on the crystal's structure and ground state.", "In a wide-gap oxide of Ti, V, Nb, Ta, Mo or W, the gap in r²SCAN is typically 0 to 15% below the measured edge of absorption, by our tests."], "structure": {"cell": {"a": 14.097, "b": 9.066, "c": 10.363, "beta": 113.48}, "sites": [["Cs", "8f", 0.2233, 0.0365, 0.3609], ["Nb", "4e", 0, 0.4531, 0.25], ["Nb", "8f", 0.0029, 0.2066, 0.9579], ["O", "4a", 0, 0, 0], ["O", "8f", 0.01, 0.4093, 0.8863], ["O", "8f", 0.0049, 0.2769, 0.3848], ["F", "4e", 0, 0.8573, 0.25], ["F", "8f", 0.1455, 0.2066, 0.6528], ["F", "8f", 0.1514, 0.196, 0.0212], ["F", "8f", 0.1485, 0.4236, 0.3179]], "relaxed_in": "r²SCAN", "starting_structure": "a guess, made by putting other elements into another crystal's structure, and relaxing or resizing it with learned potentials"}, "values": {"sites": {"Cs": {"Vzz_1e21_V_per_m2": 6.56, "asymmetry": 0.72, "isotope": "133Cs", "quadrupole_coupling_size_MHz": 0.544, "highest_NQR_line_MHz": 0.11}, "Nb1": {"Vzz_1e21_V_per_m2": 4.93, "asymmetry": 0.53, "Vzz_axis": "towards a neighbouring F", "isotope": "93Nb", "quadrupole_coupling_size_MHz": 38.2, "highest_NQR_line_MHz": 6.21}, "Nb2": {"Vzz_1e21_V_per_m2": -6.86, "asymmetry": 0.62, "Vzz_axis": "towards a neighbouring O", "isotope": "93Nb", "quadrupole_coupling_size_MHz": 53.1, "highest_NQR_line_MHz": 8.57}, "O1": {"Vzz_1e21_V_per_m2": -1.79, "asymmetry": 0.69, "isotope": "17O", "quadrupole_coupling_size_MHz": 1.11, "highest_NQR_line_MHz": 0.308}, "O2": {"Vzz_1e21_V_per_m2": -2.02, "asymmetry": 0.2, "isotope": "17O", "quadrupole_coupling_size_MHz": 1.25, "highest_NQR_line_MHz": 0.373}, "O3": {"Vzz_1e21_V_per_m2": -0.89, "asymmetry": 0.61, "isotope": "17O", "quadrupole_coupling_size_MHz": 0.551, "highest_NQR_line_MHz": 0.156}, "F1": {"Vzz_1e21_V_per_m2": 7.35, "asymmetry": 0.16}, "F2": {"Vzz_1e21_V_per_m2": 4.46, "asymmetry": 0.25}, "F3": {"Vzz_1e21_V_per_m2": 4.14, "asymmetry": 0.15}, "F4": {"Vzz_1e21_V_per_m2": 4.66, "asymmetry": 0.27}}}, "ground_state": {"method": "r²SCAN", "program": "dft", "energy_above_hull_meV_per_atom": 0, "magnetic_order": "none"}, "notes_on_the_results": {"notes": ["By Löwdin's projections, Nb1's d orbitals hold 2.89 electrons, and dxy + dx²−y² − (dxz + dyz)/2 − dz² is +0.16, with z along the axis of Vzz; Nb2's d orbitals hold 2.89 electrons, and dxy + dx²−y² − (dxz + dyz)/2 − dz² is −0.04, with z along the axis of Vzz. These counts move charge from anions to cations, so they compare only between sites with like neighbours, and to about 0.03 electron. A positive imbalance makes Vzz more positive, but uneven p orbitals, which aren't counted, often outweigh it."]}, "run_times": {"this_property": ["r²SCAN single point with electric field gradients (34 atoms, 75 k-points): 25 s on 16 vCPUs (Intel Xeon).", "r²SCAN single point (34 atoms, 75 k-points): 23 s on 16 vCPUs (Intel Xeon).", "Together these used 13 vCPU-minutes."]}}